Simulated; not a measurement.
{"formula": "Fe3P", "space_group": "I-4", "property": "relaxed structure and ground state", "method": {"name": "RPBE", "program": "dft", "in_general": "The crystal is relaxed with density functional theory in a plane-wave PAW code, using RPBE, a GGA functional, with spin. DFT starts from a learned potential's guess (PET-MAD or PET-OMat) where that lies near the starting structure, and from the starting structure too where the guess goes far. A few collinear magnetic orders are tried wherever a moment survives, and the relaxation keeps the starting symmetry unless such an order lowers it. All this is at 0 K, for perfectly ordered crystals, without zero-point energy, spin–orbit coupling, a Hubbard U or long-range dispersion forces."}, "values": {"volume_Å3_per_atom": 11.53, "density_g_per_cm3": 7.15, "formation_energy_eV_per_atom": -0.321, "band_gap_eV": 0.0, "magnetic_order": "ferromagnetic", "net_spin_moment_μB_per_formula_unit": 6.02, "largest_atomic_spin_moment_μB": 2.35}, "structure": {"cell": {"a": 9.143, "c": 4.414}, "sites": [["Fe", "8g", 0.0303, 0.1369, 0.2422], ["Fe", "8g", 0.0794, 0.6055, 0.0141], ["Fe", "8g", 0.1696, 0.7196, 0.4915], ["P", "8g", 0.0449, 0.2087, 0.7447]], "relaxed_in": "RPBE", "starting_structure": "a calculated one from the Materials Project", "before_relaxation": {"space_group": "I-4", "cell": {"a": 9.099, "c": 4.389}, "sites": [["Fe", "8g", 0.0269, 0.1384, 0.2481], ["Fe", "8g", 0.0817, 0.6032, 0.0112], ["Fe", "8g", 0.1709, 0.717, 0.4893], ["P", "8g", 0.0425, 0.2062, 0.7467]]}}, "notes_on_the_results": {"notes": ["Relaxed Fe₃P: space group I-4, 16 atoms in the primitive cell, 11.53 Å³ per atom, 7.15 g/cm³", "Neighbours: Fe1 has 4 P at 2.30 to 2.34 Å and 10 Fe at 2.50 to 2.91 Å. Fe2 has 2 P at 2.32 and 2.37 Å and 12 Fe at 2.42 to 2.89 Å. Fe3 has 3 P (1 at 2.27, 1 at 2.35 and 1 at 2.42 Å) and 10 Fe at 2.49 to 2.82 Å. P has 9 Fe at 2.27 to 2.42 Å.", "Formation energy: −0.321 eV per atom, from ferromagnetic bcc Fe (space group Im-3m) and black P (space group Cmce; measured enthalpies usually start from red P or else from white P, which lies higher).", "Magnetism: ferromagnetic, with a net moment of 6.02 μB per formula unit (μ₀M = 1.521 T). The moments within atomic spheres, whose radii are about 0.4 of each atom's shortest bond and so grow with it, are Fe1 1.68, Fe2 2.35, Fe3 2.12, P −0.08 μB.", "This is the lowest state found from 24 collinear starts. On the structure relaxed from parallel spins, rougher runs with fewer k-points give the states these energies in meV per Fe, by the share of pairs that are opposed: parallel, 0; none of Fe2–Fe3 at 2.49 Å, none of Fe1–Fe3 at 2.50 Å, all at 2.59 Å and none at 2.68 Å, +53; all of Fe2–Fe3 at 2.49 Å, none of Fe1–Fe3 at 2.50 Å, none at 2.59 Å and none at 2.68 Å, +85. With each relaxed and with the full k-points, the best other state lies 42 meV per Fe higher. The list leaves out further states, from +90 up.", "Band gap (RPBE): none, so it is a metal. The density of states at the Fermi level, averaged over about 0.1 eV, is 0.89 per eV per atom. Its spin polarisation is 40%, in favour of the minority spin."]}, "run_times": {"this_calculation": ["RPBE single point, 13 runs (16 atoms): from 12 s (48 k-points, spin-polarised) to 77 s (160 k-points, spin-polarised, light settings) on 4 vCPUs (AMD EPYC), summing to 8.0 min.", "RPBE single point, 13 runs (spin-polarised): from 9 s (32 atoms, 80 k-points, light settings) to 47 s (16 atoms, 648 k-points) on 16 vCPUs, summing to 3.8 min.", "RPBE relaxation, 3 runs (spin-polarised): from 30 s (16 atoms, 320 k-points, 6 steps) to 72 s (32 atoms, 108 k-points, 7 steps) on 16 vCPUs (AMD EPYC), summing to 2.4 min.", "RPBE single point (16 atoms, 160 k-points, spin-polarised, light settings): 3.0 min on 16 vCPUs (Intel Xeon).", "RPBE single point with band energies (16 atoms, 648 k-points, bands at 166 k-points, spin-polarised): 62 s on 16 vCPUs (AMD EPYC).", "Together these used 3.3 vCPU-hours."]}}